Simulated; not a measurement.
{"formula": "Rb2CrCl2F4", "space_group": "I4/mmm", "property": "effective masses", "method": {"name": "r²SCAN+U without spin–orbit coupling or phonons, as the bare bands' conductivity masses, averaged over each edge's carriers at 300 K", "program": "The DFT code and BoltzTraP2 26.3.1"}, "notes": ["A carrier's mass is the harmonic mean over directions.", "The distance to the next band is the least at one k-point, among the states within 0.1 eV of the edge.", "Spin–orbit coupling splits a degenerate valence top, and can make the holes' density-of-states mass lighter.", "The moments are held in their order, which a real crystal may have lost at 300 K. Another order, even of nearly the same energy, can halve or double a heavy mass.", "Values are capped at 50 mₑ. A heavier mass is only rough, and the interpolation's noise can make it far too light.", "These masses can depend strongly on the U, and with the same U two codes differed by a quarter in one of our tests. Real carriers in such a crystal may hop as small polarons, which are left out.", "The remaining notes are on the crystal's structure and ground state.", "In our tests on five chlorides and bromides, the gap in r²SCAN with a U was up to 1.5 eV too narrow. We have tested no fluoride, whose gap may be several eV too narrow.", "r²SCAN+U can choose the wrong magnetic order, or give one to a crystal that really has none."], "caution": "Some of these results are doubtful; see the notes after them.", "values": {"electron_mass_mₑ": "over 50", "electron_masses_by_direction_mₑ": {"in the ab plane": "over 50", "along c": "over 50"}, "electron_density_of_states_mass_mₑ": 21, "effective_density_of_conduction_states_at_300_K_per_cm3": 2.4e+21, "distance_to_the_next_conduction_band_of_its_spin_eV": 1.44, "hole_mass_mₑ": 6.4, "hole_masses_by_direction_mₑ": {"in the ab plane": 4.9, "along c": 16}, "hole_density_of_states_mass_mₑ": 14, "effective_density_of_valence_states_at_300_K_per_cm3": 1.3e+21, "distance_to_the_next_valence_band_of_its_spin_eV": 0.0}, "structure": {"cell": {"a": 6.62, "c": 8.477}, "sites": [["Rb", "4d", 0, 0.5, 0.25], ["Cr", "2a", 0, 0, 0], ["Cl", "4e", 0, 0, 0.275], ["F", "8h", 0.1932, 0.1932, 0]], "relaxed_in": "r²SCAN+U (U = 1 eV on Cr)", "starting_structure": "a calculated one, made by putting other elements into a structure from the Materials Project or the Crystallography Open Database and relaxing it with the learned potential PET-OMat"}, "ground_state": {"method": "r²SCAN+U", "program": "dft", "energy_above_hull_meV_per_atom": 61, "magnetic_order": "antiferromagnetic", "kind_of_order_is_decided_in_this_method": false}, "notes_on_the_results": {"notes": ["Electrons: 82 mₑ in the ab plane and 19000 along c, with a harmonic mean of 120. Their density-of-states mass, with all bands and valleys, is 21.2 mₑ. At the edge's own wavevector, the next band of its spin lies 1.44 eV higher. Among the states within 0.1 eV of the edge, that vertical distance is no smaller.", "Two bands of one spin meet at the valence top, to within 5 meV.", "The gap of these bands, 1.20 eV, is well under HSE06's, 2.65, but HSE06 can overstate the gaps of such compounds, so either may be the nearer.", "The magnetic cell is twice as large as the crystal's primitive cell. That folds the bands, so the next band can be the same one, brought from another wavevector.", "The remaining notes are on the crystal's structure and ground state.", "The magnetic order is undecided, since the lowest states are too close to rank with confidence.", "The gap depends on the order: in r²SCAN+U and on the same k-points, another state, with a net moment of 2.0 μB per formula unit, has a gap that is 0.13 eV narrower."], "on_the_method": {"known_error": "We have no test on magnets or on bands as narrow as its electrons' and holes', whose masses depend strongly on the functional and the U, and whose real carriers often hop as small polarons."}}, "run_times": {"this_property": ["r²SCAN+U single point with band energies, 5 runs (18 atoms, 96 k-points, spin-polarised): from 13 s (bands at 44 k-points) to 2.0 min (bands at 320 k-points) on 16 vCPUs (Intel Xeon), summing to 3.9 min.", "r²SCAN+U single point with band energies (18 atoms, 96 k-points, bands at 1 k-point, spin-polarised): 35 s on 4 vCPUs (Intel Xeon).", "BoltzTraP2, band interpolation and Boltzmann transport (18 atoms, 18 bands, 161 irreducible k-points): 4 s on 4 vCPUs (AMD EPYC).", "Together these used 64 vCPU-minutes."]}}